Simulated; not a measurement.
{"formula": "Zr5Ge3", "space_group": "I4/mcm", "property": "orbital make-up of the electronic states", "method": {"name": "r²SCAN, with Löwdin's projections of the states", "program": "our DFT code", "known_error": "In our tests on 61 crystals, our DFT code and VASP agreed within 0.05 eV on a centre and 1 point on a share nine times in ten, but another choice of orbitals often changes a share by 10 to 60% of itself, and typically moves a centre by 0.1 eV, or by 0.3 for an early metal's d and 0.7 for a metal's p."}, "notes": ["Our DFT code projects the states on free atoms' orbitals, made orthogonal by Löwdin's method, and our own script averages over energy, so counts and shares are approximate.", "A shell's centre is the mean energy of the middle 80% of its filled states, over all its element's atoms, and its marks are the means around their 10% and 90% points. Its count includes its share of the bonds, so a formally empty shell has one too.", "Energies are from the Fermi level, and states are counted down to −17 eV. A shell may have gaps between its marks, so its centre is a mean and needn't be a level. Weight in a distant band can pull a mark far out, and the centre too.", "Densities of states are of both spins, and are converged to about 5%, except beside narrow peaks and in dips. Those at the Fermi level are averaged over about 0.1 eV, so beside a steep edge they take in its tail.", "The rest of the states lies in shells that aren't named, such as most elements' outer s, or in no orbital, as between the atoms. Most metals' empty p shells aren't projected on, so their neighbours' counts and shares take in part of that weight."], "structure": {"cell": {"a": 7.1, "c": 12.553}, "sites": [["Zr", "4c", 0, 0, 0], ["Zr", "16l", 0.1616, 0.6616, 0.1502], ["Ge", "4a", 0, 0, 0.25], ["Ge", "8h", 0.3645, 0.8645, 0]], "relaxed_in": "r²SCAN", "starting_structure": "a calculated one from the Alexandria database"}, "values": {"filled_shells": {"Zr 4d": {"electrons_per_atom": 3.1, "centre_eV": -1.59, "lower_mark_eV": -5.2, "upper_mark_eV": -0.2}, "Ge 4s": {"electrons_per_atom": 1.3, "centre_eV": -8.82, "lower_mark_eV": -10.1, "upper_mark_eV": -6.4}, "Ge 4p": {"electrons_per_atom": 3.0, "centre_eV": -2.78, "lower_mark_eV": -4.6, "upper_mark_eV": -1.3}}, "states_at_the_fermi_level_per_eV_per_atom": 0.89, "mean_states_per_eV_per_atom_in_ranges_from_the_fermi_level": {"−1.5 to 0 eV": 0.84, "−0.3 to 0 eV": 0.92, "0 to 0.3 eV": 0.72, "0 to 1.5 eV": 0.47}, "shares_at_the_fermi_level_percent": {"Zr 4d": 86, "Ge 4p": 7, "Ge 4s": 1, "the rest": 6}, "states_at_the_fermi_level_per_eV_per_atom_of_its_element": {"Zr 4d": 1.22, "Ge 4s": 0.017, "Ge 4p": 0.17}}, "ground_state": {"method": "r²SCAN", "program": "our DFT code", "energy_above_hull_meV_per_atom": 62, "magnetic_order": "none"}, "notes_on_the_results": {"notes": ["Within 1.5 eV of the Fermi level the density of states, per eV and atom and averaged over about 0.1 eV, is highest (1.50) at −0.50 eV. It stays above half of that from −0.68 to +0.13 eV. Within 1.5 eV of the Fermi level it is lowest (0.19) at +0.90 eV.", "The remaining notes are on the crystal's structure and ground state.", "The crystal lies 62 meV per atom above another structure of this formula, one from the Materials Project in space group P6_3/mcm."]}, "run_times": {"this_property": ["Our DFT code, r²SCAN single point with density of states (16 atoms, 6×6×6 k-mesh, 11×11×11 k-mesh for the density of states): 39 s on 16 vCPUs (AMD EPYC)."]}}